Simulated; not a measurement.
{"formula": "Ni9Ga2Ge", "space_group": "P4/mmm", "property": "plasma frequency and Fermi velocity", "method": {"name": "r²SCAN", "program": "The DFT code and BoltzTraP2 26.3.1", "known_error": "In our tests on 28 metals, its plasma frequencies missed the measured ones by 13% in the median and were mostly too high, most of all in the magnets Fe and FeSn, at 1.7 and 2.6 times the measured."}, "notes": ["BoltzTraP2 interpolated the bands from 164 irreducible k-points. The sums over the Fermi surface are at 300 K, without spin–orbit coupling. The plasma frequency is Drude's, unscreened. All electrons are taken to have one mean free path λ, which isn't calculated. Correlations that make electrons heavier are left out.", "These are the figures of the magnetic order that is given, and can change much with that order."], "caution": "The crystal's structure or ground state is in some doubt; see the notes after the results.", "values": {"plasma_frequency_eV": 2.72, "rms_fermi_velocity_1e5_m_per_s": 2.41, "resistivity_times_mean_free_path_1e-16_ohm_m2": 18.8, "lowest_plasma_frequency_eV": 2.47, "highest_plasma_frequency_eV": 2.84, "resistivity_times_mean_free_path_along_best_axis_1e-16_ohm_m2": 17.4, "resistivity_times_mean_free_path_along_worst_axis_1e-16_ohm_m2": 22.4, "spin_polarisation_of_current_percent": 7}, "structure": {"cell": {"a": 3.536, "c": 10.618}, "sites": [["Ni", "1a", 0, 0, 0], ["Ni", "2e", 0, 0.5, 0.5], ["Ni", "2g", 0, 0, 0.3325], ["Ni", "4i", 0, 0.5, 0.1658], ["Ga", "2h", 0.5, 0.5, 0.3339], ["Ge", "1c", 0.5, 0.5, 0]], "relaxed_in": "r²SCAN", "starting_structure": "a calculated one from the Alexandria database"}, "ground_state": {"method": "r²SCAN", "program": "dft", "energy_above_hull_meV_per_atom": 0, "magnetic_order": "ferromagnetic"}, "notes_on_the_results": {"notes": ["The plasma frequency is 2.84 eV in the ab plane and 2.47 along c, with a root mean square of 2.72.", "The resistivity times λ is 17.4 × 10⁻¹⁶ Ω m² in the ab plane and 22.4 along c, with a harmonic mean of 18.8.", "The mean plasma frequency is 2.00 eV for the majority spin and 1.85 eV for the minority spin, which add in squares. In these sums the two spins have 0.09 and 0.45 states per eV and atom, with root-mean-square velocities of 4.37 and 1.79 × 10⁵ m/s. With one relaxation time, the current's spin polarisation is 7%, in favour of the majority spin.", "The remaining notes are on the crystal's structure and ground state.", "DFT often gives a metal weak moments that the real one lacks, so this one's may not be real."]}, "run_times": {"this_property": ["r²SCAN single point with band energies, 3 runs (12 atoms, 726 k-points, spin-polarised): from 21 s (bands at 60 k-points) to 45 s (bands at 320 k-points) on 16 vCPUs (AMD EPYC), summing to 92 s.", "BoltzTraP2, band interpolation and Boltzmann transport, 2 runs (12 atoms): 10 s (24 bands, 60 irreducible k-points) and 10 s (25 bands, 164 irreducible k-points) on 4 vCPUs (AMD EPYC).", "Together these used 26 vCPU-minutes."]}}